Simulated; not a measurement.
{"formula": "Pr5Ge3C", "space_group": "P6_3/mcm", "property": "electric field gradients and quadrupole couplings", "method": {"name": "r²SCAN", "program": "our DFT code", "known_error": "In our tests on 74 crystals, 83 quadrupole couplings of various elements lay typically 10% from the measured ones, and within 25% four times in five, though small ones can be far off."}, "notes": ["The gradients are for atoms at rest. Vzz is the tensor's principal value of largest size. A coupling is the size of eQVzz/h, for the isotope's tabulated quadrupole moment Q (Stone, IAEA, INDC(NDS)-0833, 2021). A site's number counts its element's sites in the structure's order.", "In our tests on five metals of lanthanides with 4f in the core, each relaxed in both codes, our DFT code's and VASP's gradients at atoms other than the lanthanide and Pt differed by up to a quarter, and small ones and their asymmetries by more.", "Any hyperfine field from the 4f moments of Pr is left out.", "The remaining notes are on the crystal's structure and ground state.", "Pr is calculated as trivalent, with its 4f electrons held in the core, so their moment and levels are left out. Its PAW file is pslibrary's, regenerated with an added f projector that was set by agreement with VASP."], "caution": "Some of these results are doubtful; see the notes after them.", "values": {"sites": {"Pr1": {"Vzz_1e21_V_per_m2": null}, "Pr2": {"Vzz_1e21_V_per_m2": null}, "Ge": {"Vzz_1e21_V_per_m2": 10.0, "asymmetry": 0.11, "Vzz_axis": "along c", "isotope": "73Ge", "quadrupole_coupling_size_MHz": 47.5, "highest_NQR_line_MHz": 7.9}, "C": {"Vzz_1e21_V_per_m2": -1.26, "asymmetry": 0.0}}}, "structure": {"cell": {"a": 8.89, "c": 6.905}, "sites": [["Pr", "4d", "1/3", "2/3", 0], ["Pr", "6g", 0.222, 0, 0.25], ["Ge", "6g", 0.5874, 0, 0.25], ["C", "2b", 0, 0, 0]], "relaxed_in": "r²SCAN", "starting_structure": "a calculated one from the Materials Project"}, "ground_state": {"method": "r²SCAN", "program": "our DFT code", "energy_above_hull_meV_per_atom": 101, "magnetic_order_without_4f_moments": "none"}, "notes_on_the_results": {"notes": ["In 10²¹ V/m², Vzz comes out as +0.25 (asymmetry 0.00) at Pr1 and −11.3 (asymmetry 0.08) at Pr2. That isn't given as a value, since the 4f electrons are frozen as a round shell, which leaves out their own gradient.", "By Löwdin's projections, Ge's p orbital along the axis of Vzz holds 0.98 electrons, and the two across it 1.12 each on average. These counts move charge from anions to cations, so they compare only between sites with like neighbours, and to about 0.03 electron. In our tests an imbalance of under 0.2 electron followed the gradient poorly.", "At C, a coarser mesh of k-points may change the gradient by up to a quarter, or by 0.04 × 10²¹ V/m² where it is small."]}, "run_times": {"this_property": ["Our DFT code, r²SCAN single point with electric field gradients, 2 runs (18 atoms): 13 s (252 k-points) and 17 s (441 k-points) on 16 vCPUs (AMD EPYC).", "Our DFT code, r²SCAN single point (18 atoms, 252 k-points): 19 s on 16 vCPUs (AMD EPYC).", "Together these used 13 vCPU-minutes."]}}